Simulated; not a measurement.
{"formula": "CuFeS2", "space_group": "I-42d", "property": "surface energy and band edges", "of": {"face": "(0 0 1)", "terminations": ["Cu (out of CuFe), with 2 S at 1.30 Å beneath it as cut", "Fe (out of CuFe), with 2 S at 1.30 Å beneath it as cut"]}, "method": {"name": "r²SCAN on a slab, with HSE06 for the band edges that are marked so", "program": "dft"}, "notes": ["The cut shares one plane's atoms unevenly between the two sides, and a face that ends in a whole plane can have very different values.", "The cut breaks 7.2 Cu–S (2.28 Å) and 7.2 Fe–S (2.26 Å) bonds per nm², for the two new faces together.", "The slab's two sides differ, so its energy and stress are their means, and any pair of numbers is in the order of the terminations.", "The slab is bare and stoichiometric. A learned potential (PET-OMat) chose its cut and starting positions, from which r²SCAN relaxed it, with its middle held.", "The remaining notes are on the crystal's structure and ground state.", "r²SCAN's large moments can open a gap in a chalcogenide or pnictide of Fe, Co or Ni that is really a metal, as FeSe is, though a real gap may also be over twice as wide.", "r²SCAN can choose the wrong magnetic order, or give one to a crystal that really has none."], "caution": "Some of these results are doubtful; see the notes after them.", "structure": {"cell": {"a": 5.262, "c": 10.398}, "sites": [["Cu", "4a", 0, 0, 0], ["Fe", "4b", 0, 0, 0.5], ["S", "8d", 0.2548, 0.25, 0.125]], "relaxed_in": "r²SCAN", "starting_structure": "a measured one from the Crystallography Open Database", "slab": {"atoms": 32, "thickness_A": 20.8, "surface_cell": {"a": 5.26, "b": 5.26, "gamma": 90.0}}}, "values": {"mean_surface_energy_J_per_m2": null, "ionisation_energy_eV": null, "electron_affinity_eV": null}, "ground_state": {"method": "r²SCAN", "program": "dft", "energy_above_hull_meV_per_atom": 0, "magnetic_order": "antiferromagnetic"}, "notes_on_the_results": {"notes": ["The slab, or the cell that it's set against, may not have kept the crystal's state of spins and orbitals, since the slab has under a quarter of that cell's gap. So its figures are unreliable, and none is given as a value."], "on_the_method": {"known_error": "None applies, since it gives no value."}}, "run_times": {"this_property": ["The learned potential PET-OMat, first guess at the structure, which DFT may not use (8 atoms): 9 s on 4 vCPUs (Intel Xeon).", "The learned potential PET-OMat, screening and relaxations of candidate slabs, 5 runs (at most 96 atoms): from 28 s (1 face) to 4.3 min (13 faces) on 16 vCPUs (AMD EPYC), summing to 7.5 min.", "r²SCAN single point, 20 runs (spin-polarised): from 17 s (24 atoms, 12 k-points, cell with vacuum) to 6.5 min (48 atoms, 72 k-points, cell with vacuum) on 16 vCPUs (AMD EPYC), summing to 38 min.", "r²SCAN single point, 4 runs (8 atoms, spin-polarised): from 33 s (250 k-points) to 64 s (240 k-points) on 4 vCPUs (AMD EPYC), summing to 3.7 min.", "r²SCAN relaxation in a fixed cell, 9 runs (spin-polarised, cell with vacuum): from 34 s (24 atoms, 20 k-points, 5 steps) to 4.2 min (80 atoms, 10 k-points, 6 steps) on 16 vCPUs (AMD EPYC), summing to 17 min.", "HSE06 single point with band energies (8 atoms, 4×4×4 k-mesh, bands at 1 k-point, spin-polarised): 40 s on 16 vCPUs (AMD EPYC).", "r²SCAN single point with band energies, 2 runs (8 atoms, bands at 1 k-point, spin-polarised): 17 s (4×4×4 k-mesh) and 28 s (128 k-points) on 4 vCPUs (AMD EPYC).", "r²SCAN single point with band energies, 3 runs (spin-polarised, cell with vacuum): from 2.0 min (40 atoms, 25 k-points, bands at 20 k-points) to 6.8 min (80 atoms, 18 k-points, bands at 22 k-points) on 16 vCPUs (AMD EPYC), summing to 11 min.", "HSE06 single point, 4 runs (spin-polarised, cell with vacuum): from 1.7 min (24 atoms, 9 k-points) to 9.6 min (48 atoms, 8 k-points) on 16 vCPUs (AMD EPYC), summing to 21 min.", "Together these used 26 vCPU-hours.", "These runs were for 5 cuts of its faces together."]}}